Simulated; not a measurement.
{"formula": "CdRu2O6", "space_group": "P-31m", "property": "refractive index and optical absorption", "method": {"name": "r²SCAN by independent particles, moved to HSE06's gap, without excitons, local fields, phonons or spin–orbit coupling", "program": "dft", "known_error": "We have no test on magnets, and in our tests on 54 other crystals with direct gaps over 1.2 eV, it missed the refractive index measured below the gap by 3% on average."}, "notes": ["The onsets share the error of HSE06's gap. In our one test on a magnet of a 4d or 5d metal HSE06's gap was about 2 eV wider than the measured one, and in 44 magnetic insulators of 3d metals it missed by 0.7 eV on average.", "The remaining notes are on the crystal's structure and ground state.", "r²SCAN can choose the wrong magnetic order, or give one to a crystal that really has none."], "caution": "Some of these results are doubtful; see the notes after them.", "values": {"refractive_index_at_long_wavelengths": 2.81, "electronic_permittivity": 7.88, "refractive_index_at_589_nm": 3.44, "refractive_index_at_589_nm_by_polarisation": {"across c": 3.65, "along c": 2.99}, "birefringence_at_long_wavelengths": 0.448, "birefringence_at_589_nm": 0.658, "abbe_number": null, "onset_of_direct_absorption_at_1_per_μm_eV": 1.86, "onset_above_band_gap_eV": 0.01, "onset_of_direct_absorption_at_10_per_μm_eV": 2.33, "direct_absorption_at_589_nm_per_μm": 4.7, "efficiency_of_an_ideal_solar_cell_0.5_μm_thick_by_direct_absorption_percent": 25.3}, "structure": {"cell": {"a": 5.164, "c": 4.713}, "sites": [["Cd", "1a", 0, 0, 0], ["Ru", "2d", "1/3", "2/3", 0.5], ["O", "6k", 0.3684, 0, 0.2788]], "relaxed_in": "r²SCAN", "starting_structure": "a calculated one from the Alexandria database"}, "ground_state": {"method": "r²SCAN", "program": "dft", "energy_above_hull_meV_per_atom": 5, "magnetic_order": "antiferromagnetic"}, "notes_on_the_results": {"notes": ["Every transition is moved up by 1.19 eV, which makes the least direct gap 1.86 eV, as in HSE06. That is also its band gap.", "The transition across r²SCAN's least direct gap is weak: its Kane energy 2|p|²/m is 0.10 eV, as a mean over polarisations (0.15 across c and 0.00 along c). That is summed over the 2 transitions within about 0.03 eV of the lowest. No transition at that point up to 3.0 eV higher has a mean Kane energy of 1 eV.", "Some polarisation reaches 1 per μm at 1.86 eV, and at 2.09 eV all of them do, a spread of 0.23 eV. By axis, it is first reached at 1.86 eV across c and 2.09 eV along c.", "Up to 9 eV, the mean ε₂, smoothed by 0.1 eV, has peaks of 13 at 2.8 eV, 6.4 at 4.4 eV and 8.0 at 8.1 eV.", "Light of 589 nm lies above the direct gap, so the index there is the real part of a complex one, which we haven't tested and which can change fast with the wavelength. The mean index rises by 0.2038 from 656 to 486 nm, for an Abbe number of 12.0, which doesn't count, since the crystal absorbs at or near those wavelengths.", "Sunlight (AM1.5G) offers 18.0 mA/cm² above the band gap of 1.86 eV, of which a film 500 nm thick on a mirror, with no reflection at its front, absorbs 17.6. With only the radiative loss of a perfect absorber with that gap, a film's efficiency would be 25.3%. That is as uncertain as the absorption near the edge.", "The shift exceeds the gap that it corrects, so the strength of the absorption near the edge is uncertain. Where that absorption is strong, the index is uncertain too, even at long wavelengths. In a magnet one shift for all transitions is crude, and those within an ion's own shell, which colour many such crystals, are missing.", "The remaining notes are on the crystal's structure and ground state.", "Without a U, the gap in r²SCAN of a compound with moments on an open d shell can be several times too narrow.", "The ground state leaves out spin–orbit coupling, which is strong on Ru, and can change or remove the moments, and with them the order and any gap."]}, "run_times": {"this_property": ["HSE06 single point with band energies (18 atoms, 48 k-points, bands at 5 k-points, spin-polarised): 87 s on 16 vCPUs (Intel Xeon).", "r²SCAN single point with independent-particle optics (18 atoms, 196 k-points, 158 bands, k·p interpolation between the k-points, spin-polarised): 20 s on 16 vCPUs (AMD EPYC).", "r²SCAN single point with independent-particle optics (18 atoms, 196 k-points, 1 k-point for the optics, 43 empty bands, spin-polarised): 14 s on 16 vCPUs (Intel Xeon).", "Together these used 32 vCPU-minutes."]}}